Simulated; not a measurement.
{"formula": "Ba4AsI2Cl", "space_group": "P2/m", "property": "orbital make-up of the electronic states", "method": {"name": "r²SCAN+rVV10, with Löwdin's projections of the states", "program": "our DFT code", "known_error": "In our tests on 61 crystals, our DFT code and VASP agreed within 0.05 eV on a centre and 1 point on a share nine times in ten, but another choice of orbitals often changes a share by 10 to 60% of itself, and typically moves a centre by 0.1 eV, or by 0.3 for an early metal's d and 0.7 for a metal's p."}, "notes": ["Our DFT code projects the states on free atoms' orbitals, made orthogonal by Löwdin's method, and our own script averages over energy, so counts and shares are approximate.", "A shell's centre is the mean energy of the middle 80% of its filled states, over all its element's atoms, and its marks are the means around their 10% and 90% points. Its count includes its share of the bonds, so a formally empty shell has one too.", "Energies are from the Fermi level, and states are counted down to −17 eV. A shell may have gaps between its marks, so its centre is a mean and needn't be a level. Weight in a distant band can pull a mark far out, and the centre too.", "Densities of states are of both spins, and are converged to about 5%, except beside narrow peaks and in dips. Those at the Fermi level are averaged over about 0.1 eV, so beside a steep edge they take in its tail.", "The rest of the states lies in shells that aren't named, such as most elements' outer s, or in no orbital, as between the atoms. Most metals' empty p shells aren't projected on, so their neighbours' counts and shares take in part of that weight.", "The empty d shell of Ba is projected on for the shares, and not for the counts.", "The d shell of Ba is wide enough to take in part of the neighbours' states, so its weight at the Fermi level can be too high.", "These states are calculated without spin–orbit coupling, which would split Ba 5p and I 5p."], "structure": {"cell": {"a": 8.009, "b": 4.716, "c": 8.543, "beta": 108.82}, "sites": [["Ba", "2m", 0.254, 0, 0.7819], ["Ba", "2n", 0.2336, 0.5, 0.2145], ["As", "1a", 0, 0, 0], ["I", "1f", 0, 0.5, 0.5], ["I", "1g", 0.5, 0, 0.5], ["Cl", "1e", 0.5, 0.5, 0]], "relaxed_in": "r²SCAN+rVV10", "starting_structure": "a calculated one from the Alexandria database"}, "values": {"filled_shells": {"Ba 5p": {"electrons_per_atom": 6.0, "centre_eV": -14.88, "lower_mark_eV": -15.3, "upper_mark_eV": -14.5}, "As 4s": {"electrons_per_atom": 1.8, "centre_eV": -10.16, "lower_mark_eV": -11.8, "upper_mark_eV": -10.1}, "As 4p": {"electrons_per_atom": 5.0, "centre_eV": -2.3, "lower_mark_eV": -3.1, "upper_mark_eV": -2.1}, "I 5p": {"electrons_per_atom": 5.7, "centre_eV": -5.52, "lower_mark_eV": -6.0, "upper_mark_eV": -5.1}, "Cl 3p": {"electrons_per_atom": 5.8, "centre_eV": -6.8, "lower_mark_eV": -6.9, "upper_mark_eV": -6.6}}, "states_at_the_fermi_level_per_eV_per_atom": 0.46, "mean_states_per_eV_per_atom_in_ranges_from_the_fermi_level": {"−1.5 to 0 eV": 0.17, "−0.3 to 0 eV": 0.44, "0 to 0.3 eV": 0.52, "0 to 1.5 eV": 0.75}, "shares_at_the_fermi_level_percent": {"Ba 5d": 88, "I 5p": 2, "As 4p": 2, "Cl 3p": 1, "the rest": 7}, "states_at_the_fermi_level_per_eV_per_atom_of_its_element": {"Ba 5d": 0.81, "As 4s": 0.004, "As 4p": 0.059, "I 5p": 0.037, "Cl 3p": 0.028}}, "ground_state": {"method": "r²SCAN+rVV10", "program": "our DFT code", "energy_above_hull_meV_per_atom": 31, "magnetic_order": "none"}, "notes_on_the_results": {"notes": ["Within 1.5 eV of the Fermi level the density of states, per eV and atom and averaged over about 0.1 eV, is highest (1.09) at +1.40 eV. Unaveraged, it is under 0.002, as in a gap or a very light band, from about −1.91 to −0.96 eV."]}, "run_times": {"this_property": ["Our DFT code, r²SCAN+rVV10 single point with density of states, 2 runs (8 atoms, 200 k-points, 1,008-point k-mesh for the density of states): 80 to 87 s each on 16 vCPUs (Intel Xeon).", "Of these, the runs added for the analysis of the shells (methods run: r²SCAN+rVV10) used 21 vCPU-minutes.", "Of these, the runs added for the analysis of the Fermi level (methods run: r²SCAN+rVV10) used 23 vCPU-minutes.", "A calculation may also rest on runs that weren't added for it."]}}